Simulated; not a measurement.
{"formula": "NiMnSc2O6", "space_group": "P2_1/c", "property": "magnetic ground state among collinear orders", "method": {"name": "r²SCAN+U (U = 2.4 eV on Ni and 1.7 eV on Mn)", "program": "dft", "known_error": "On oxides and halides with a U in our tests, it told rightly whether a magnet has a net moment or is an antiferromagnet in 158 of 184, missed measured ordered moments by 0.3 μB on average, and gave an order to 10 of 11 that really have none."}, "notes": ["The moments are spins alone, and a site's is that within a sphere whose radius is about 0.4 of its atom's shortest bond.", "A label such as O1 counts that element's sites, in the structure's order.", "In our tests on oxides, the gap in r²SCAN with a U missed measured ones by 0.5 eV on average, and was about as often too wide as too narrow."], "caution": "Some of these results are doubtful; see the notes after them.", "values": {"magnetic_order": "ferromagnetic", "kind_of_order_is_decided_in_this_method": true, "net_moment_μB_per_formula_unit": 5.0, "magnetisation_T": 0.59, "site_moments_μB": {"Ni": 1.65, "Mn": 2.65, "O1": 0.04, "O2": 0.04}, "list_of_orders": [{"order": "parallel spins", "energy_meV_per_magnetic_atom": 0}, {"order": "spins opposed in none of the Mn–Ni pairs at 3.66 Å, half at 3.69 Å and none of the Ni–Ni pairs at 5.00 Å", "energy_meV_per_magnetic_atom": 1.0}, {"order": "spins opposed in none of the Mn–Ni pairs at 3.66 Å, all at 3.69 Å and none of the Ni–Ni pairs at 5.00 Å", "energy_meV_per_magnetic_atom": 2.3}, {"order": "spins opposed in all of the Mn–Ni pairs at 3.66 Å, none at 3.69 Å and none of the Ni–Ni pairs at 5.00 Å", "energy_meV_per_magnetic_atom": 8.0}, {"order": "Mn opposed to Ni (spins opposed in all of the Mn–Ni pairs at 3.66 Å, all at 3.69 Å and none of the Ni–Ni pairs at 5.00 Å)", "energy_meV_per_magnetic_atom": 9.5}]}, "structure": {"cell": {"a": 4.997, "b": 5.346, "c": 8.85, "beta": 123.5}, "sites": [["Ni", "2a", 0, 0, 0], ["Mn", "2d", 0.5, 0, 0.5], ["Sc", "4e", 0.2183, 0.0748, 0.7457], ["O", "4e", 0.1305, 0.1825, 0.436], ["O", "4e", 0.2485, 0.7024, 0.424], ["O", "4e", 0.3997, 0.0597, 0.2608]], "relaxed_in": "r²SCAN+U (U = 2.4 eV on Ni and 1.7 eV on Mn)", "starting_structure": "a calculated one from the Materials Project"}, "ground_state": {"method": "r²SCAN+U", "program": "dft", "energy_above_hull_meV_per_atom": 22}, "notes_on_the_results": {"notes": ["By their coarse meshes of k-points, the list's energies can be several meV off.", "The pairs that O bridges at over 140° are Mn–O–Ni at 3.66 Å (141°).", "This is the lowest state found from 20 collinear starts. The list's distances and energies, per Ni or Mn atom, are from rougher runs with fewer k-points, on the structure relaxed from parallel spins. With the two compared states relaxed and with the full k-points, the best other state (spins opposed in half of the Mn–Ni pairs at 3.66 Å, half at 3.69 Å and all of Ni–Ni at 5.00 Å) lies 0.8 meV per Ni or Mn atom higher. The list leaves out further states, from +2.6 up."]}}